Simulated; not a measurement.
{"formula": "CsNbB2O6", "space_group": "Pmn2_1", "property": "relaxed structure and ground state", "method": {"name": "r²SCAN0", "program": "dft", "in_general": "The crystal is relaxed with density functional theory in a plane-wave PAW code, using r²SCAN0, a hybrid of r²SCAN with a quarter of exact exchange, with spin. DFT starts from a learned potential's guess (PET-MAD or PET-OMat) where that lies near the starting structure, and from the starting structure too where the guess goes far. A few collinear magnetic orders are tried wherever a moment survives, and the relaxation keeps the starting symmetry unless such an order lowers it. All this is at 0 K, for perfectly ordered crystals, without zero-point energy, spin–orbit coupling, a Hubbard U or long-range dispersion forces. Here r²SCAN relaxes each crystal first and searches its magnetic orders. r²SCAN0 then relaxes it again on a coarser k-mesh, and its energy is corrected to the usual mesh by the change that r²SCAN shows between the two. In HSE06, where we tested it, that leaves an error of about 2 meV per atom in an insulator, and up to 20 in a metal. Where both functionals give a crystal no moments and a gap of over 0.15 eV, and r²SCAN shows that the coarser mesh displaces its structure, that is corrected in the same way."}, "values": {"volume_Å3_per_atom": 14.55, "density_g_per_cm3": 3.92, "formation_energy_eV_per_atom": -2.754, "band_gap_eV": 6.09, "least_direct_gap_eV": 6.35, "magnetic_order": "none"}, "structure": {"cell": {"a": 7.534, "b": 3.974, "c": 9.72}, "sites": [["Cs", "2a", 0, 0.0285, 0], ["Nb", "2a", 0, 0.3898, 0.3895], ["B", "4b", 0.1633, 0.5114, 0.6778], ["O", "2a", 0, 0.5348, 0.7433], ["O", "2a", 0, 0.9436, 0.3886], ["O", "4b", 0.1762, 0.4457, 0.5424], ["O", "4b", 0.1907, 0.4399, 0.2552]], "relaxed_in": "r²SCAN0", "starting_structure": "a measured one from the Crystallography Open Database", "before_relaxation": {"space_group": "Pmn2_1", "cell": {"a": 7.527, "b": 3.988, "c": 9.717}, "sites": [["Cs", "2a", 0, 0.073, 0], ["Nb", "2a", 0, 0.3852, 0.3913], ["B", "4b", 0.1633, 0.509, 0.6784], ["O", "2a", 0, 0.535, 0.7453], ["O", "2a", 0, 0.94, 0.3904], ["O", "4b", 0.1782, 0.446, 0.5432], ["O", "4b", 0.1902, 0.437, 0.2677]]}}, "measured": ["Measured at an unlisted temperature: a = 7.527 Å, b = 3.988 Å and c = 9.717 Å (Akella and Keszler, Journal of Solid State Chemistry, 1995; COD 1510644). The relaxed volume is 0.2% smaller. In the measured cell, the relaxed fractional coordinates put every atom within 0.18 Å of its measured place."], "notes_on_the_results": {"notes": ["Relaxed CsNbB₂O₆: space group Pmn2_1, 20 atoms in the primitive cell, 14.55 Å³ per atom, 3.92 g/cm³", "Neighbours: Cs has 17 O (8 at 3.11 to 3.30 and 9 at 3.70 to 3.94 Å). Nb has 6 O at 1.77 to 2.20 Å [NbO₆ octahedron, uneven bonds, angles 83 to 97°]. B has 3 O (1 at 1.34, 1 at 1.35 and 1 at 1.39 Å). O1 has 2 B at 1.39 Å (125° apart) and 2 Cs at 3.17 and 3.21 Å. O2 has 2 Nb at 1.77 and 2.20 Å (179° apart). O3 has 1 B at 1.34 Å, 1 Nb at 2.00 Å (B–O–Nb 134°) and 2 Cs at 3.11 and 3.24 Å. O4 has 1 B at 1.35 Å, 1 Nb at 1.95 Å (B–O–Nb 172°) and 2 Cs at 3.30 and 3.70 Å. The shortest Cs–B distance is 3.57 Å, Cs–Cs 3.97 Å and Nb–Nb 3.97 Å.", "DFT ends in this structure both from the starting structure and from a learned potential's guess. Those two relaxations were in r²SCAN, from whose result r²SCAN0 went on.", "Formation energy: −2.754 eV per atom, from bcc Cs (space group Im-3m), bcc Nb (space group Im-3m), α-rhombohedral B (space group R-3m) and O₂ molecules.", "Magnetism: no moments.", "r²SCAN had relaxed the crystal to 14.79 Å³ per atom.", "Band gap (r²SCAN0): 6.09 eV, indirect, from the zone-boundary point k = (0, 0.5, 0) to Γ. The least direct gap is 6.35 eV, at Γ. On this structure r²SCAN's gap is 3.97 eV, and its least direct gap is 4.13 eV. Here k is in the reciprocal axes of the conventional cell."]}, "run_times": {"this_calculation": ["r²SCAN single point, 5 runs (20 atoms): from 12 s (12 k-points) to 38 s (144 k-points) on 4 vCPUs, summing to 2.1 min.", "r²SCAN relaxation (20 atoms, 36 k-points, 8 steps): 8 s on 16 vCPUs (AMD EPYC).", "r²SCAN relaxation (20 atoms, 24 k-points, 8 steps): 19 s on 4 vCPUs (AMD EPYC).", "r²SCAN0 relaxation (20 atoms, 12 k-points, 6 steps): 47 s on 16 vCPUs (Intel Xeon).", "r²SCAN single point with band energies (20 atoms, 36 k-points, bands at 67 k-points): 30 s on 16 vCPUs (Intel Xeon).", "r²SCAN single point with band energies, 2 runs (20 atoms, 36 k-points): 22 s (bands at 10 k-points) and 26 s (bands at 26 k-points) on 4 vCPUs.", "r²SCAN0 single point with band energies (20 atoms, 30 k-points, bands at 4 k-points): 32 s on 16 vCPUs (AMD EPYC).", "Together these used 44 vCPU-minutes."]}}